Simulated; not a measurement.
{"formula": "Mg5Te4Se", "space_group": "P3m1", "property": "electronic permittivity and Born charges", "method": {"name": "HSE06 perturbation theory, with the ions held, on the structure from r²SCAN+rVV10", "program": "dft", "known_error": "In our tests of HSE06 on 19 crystals without moments, the electronic permittivity was typically 2% from the measured one, and at worst 35% too low."}, "notes": ["Those differ slightly, which adds to the error of any difference between the runs, and can by itself fail a check.", "The indices and the reflectance, at normal incidence, hold well below the gap and above the vibrations, and the polarisability is by Clausius and Mossotti's relation. A single permittivity is a mean over directions, and the single index and the reflectance follow from the mean electronic permittivity. The principal indices are listed lowest first, and the birefringence is their spread.", "Tensors have x along a and y in the plane of a and b, and a Born tensor is that of the atom at its site's listed position, with a row for each direction of the field. An element's sites are numbered in the structure's order.", "The structure's stability wasn't tested in HSE06.", "The values leave out spin–orbit coupling.", "The remaining notes are on the crystal's structure and ground state.", "The gap in r²SCAN+rVV10 is typically 20 to 30% too narrow, by our tests.", "With spin–orbit coupling a gap in r²SCAN+rVV10 is usually too narrow, so it needn't be nearer the real one than the gap without."], "caution": "Some of these results are doubtful; see the notes after them.", "values": {"electronic_permittivity": 4.85, "refractive_index": 2.2, "principal_refractive_indices": [2.192, 2.192, 2.226], "birefringence": 0.034, "reflectance_below_the_gap": 0.141, "electronic_polarisability_Å3_per_formula_unit": 42.8, "electronic_permittivity_tensor": [[4.8, 0, 0], [0, 4.8, 0], [0, 0, 4.95]], "born_charges_e": [{"site": "Mg1", "mean": 2.07, "tensor": [[1.98, 0, 0], [0, 1.98, 0], [0, 0, 2.27]]}, {"site": "Mg2", "mean": 2.08, "tensor": [[1.98, 0, 0], [0, 1.98, 0], [0, 0, 2.28]]}, {"site": "Mg3", "mean": 1.9, "tensor": [[1.87, 0, 0], [0, 1.87, 0], [0, 0, 1.96]]}, {"site": "Mg4", "mean": 1.89, "tensor": [[1.87, 0, 0], [0, 1.87, 0], [0, 0, 1.94]]}, {"site": "Mg5", "mean": 1.89, "tensor": [[1.87, 0, 0], [0, 1.87, 0], [0, 0, 1.94]]}, {"site": "Mg6", "mean": 1.89}, {"site": "Mg7", "mean": 1.88, "tensor": [[1.89, 0, 0], [0, 1.89, 0], [0, 0, 1.87]]}, {"site": "Mg8", "mean": 1.89, "tensor": [[1.87, 0, 0], [0, 1.87, 0], [0, 0, 1.94]]}, {"site": "Mg9", "mean": 1.89, "tensor": [[1.87, 0, 0], [0, 1.87, 0], [0, 0, 1.94]]}, {"site": "Mg10", "mean": 1.9, "tensor": [[1.87, 0, 0], [0, 1.87, 0], [0, 0, 1.96]]}, {"site": "Te1", "mean": -1.9, "tensor": [[-1.83, 0, 0], [0, -1.83, 0], [0, 0, -2.03]]}, {"site": "Te2", "mean": -1.91, "tensor": [[-1.85, 0, 0], [0, -1.85, 0], [0, 0, -2.02]]}, {"site": "Te3", "mean": -1.89, "tensor": [[-1.87, 0, 0], [0, -1.87, 0], [0, 0, -1.94]]}, {"site": "Te4", "mean": -1.89, "tensor": [[-1.87, 0, 0], [0, -1.87, 0], [0, 0, -1.94]]}, {"site": "Te5", "mean": -1.88, "tensor": [[-1.85, 0, 0], [0, -1.85, 0], [0, 0, -1.94]]}, {"site": "Te6", "mean": -1.89, "tensor": [[-1.87, 0, 0], [0, -1.87, 0], [0, 0, -1.94]]}, {"site": "Te7", "mean": -1.89, "tensor": [[-1.87, 0, 0], [0, -1.87, 0], [0, 0, -1.94]]}, {"site": "Te8", "mean": -1.89, "tensor": [[-1.87, 0, 0], [0, -1.87, 0], [0, 0, -1.94]]}, {"site": "Se1", "mean": -2.07, "tensor": [[-2.03, 0, 0], [0, -2.03, 0], [0, 0, -2.15]]}, {"site": "Se2", "mean": -2.07, "tensor": [[-2.03, 0, 0], [0, -2.03, 0], [0, 0, -2.15]]}]}, "structure": {"cell": {"a": 4.49, "c": 36.491}, "sites": [["Mg", "1a", 0, 0, 0], ["Mg", "1a", 0, 0, 0.1911], ["Mg", "1a", 0, 0, 0.3821], ["Mg", "1a", 0, 0, 0.5881], ["Mg", "1a", 0, 0, 0.794], ["Mg", "1b", "1/3", "2/3", 0.0878], ["Mg", "1b", "1/3", "2/3", 0.2788], ["Mg", "1b", "1/3", "2/3", 0.4851], ["Mg", "1b", "1/3", "2/3", 0.691], ["Mg", "1b", "1/3", "2/3", 0.897], ["Te", "1a", 0, 0, 0.1145], ["Te", "1a", 0, 0, 0.3056], ["Te", "1a", 0, 0, 0.5115], ["Te", "1a", 0, 0, 0.7175], ["Te", "1a", 0, 0, 0.9234], ["Te", "1b", "1/3", "2/3", 0.4085], ["Te", "1b", "1/3", "2/3", 0.6145], ["Te", "1b", "1/3", "2/3", 0.8205], ["Se", "1b", "1/3", "2/3", 0.0175], ["Se", "1b", "1/3", "2/3", 0.2086]], "relaxed_in": "r²SCAN+rVV10", "starting_structure": "a calculated one from the Alexandria database"}, "ground_state": {"method": "r²SCAN+rVV10", "program": "dft", "energy_above_hull_meV_per_atom": 19, "magnetic_order": "none"}, "notes_on_the_results": {"notes": ["The field's k-mesh was a little too coarse. So HSE06's response is corrected by two thirds of the change that r²SCAN shows from that mesh to a converged one, since HSE06's electronic permittivity changed by about that share in our tests. Uncorrected, the mean electronic permittivity is 4.78."]}, "run_times": {"this_property": ["HSE06 single point (20 atoms, 16 k-points): 42 s on 16 vCPUs (AMD EPYC).", "HSE06 DFPT permittivity and Born charges with their ground state (20 atoms, 16 k-points): 11 min on 32 vCPUs (AMD EPYC).", "r²SCAN DFPT permittivity and Born charges with their ground state (20 atoms, 16 k-points): 1.8 min on 16 vCPUs (AMD EPYC).", "r²SCAN DFPT permittivity and Born charges with their ground state (20 atoms, 36 k-points, further k-points of its own for the field's response): 88 s on 16 vCPUs (AMD EPYC).", "Together these used 6.8 vCPU-hours."]}}